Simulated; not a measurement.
{"material": "amorphous Sr₀.₈Nb₀.₂O₁.₃ on 4H-SiC", "family": "amorphous insulators on GaN and silicon carbide", "design": {"channel": "4H-SiC", "host": "Sr", "guest": "Nb", "share": 0.2, "nitrogen": 0}, "what": "one cell of amorphous Sr₀.₈Nb₀.₂O₁.₃", "formula": "Nb8Sr32O52", "method": "Quenched from the melt with the learned potential PET-MAD, which also gave the vibrations, and relaxed with its cell in r²SCAN (our DFT code). The gap with vibrations is from one snapshot, so its difference from the gap at rest is noisy. A gap is at Γ. It passes over one filled level for every 20 anions, and up to as many empty ones that are spread over fewer than ten atoms. The number of empty levels that are passed over is 0 in r²SCAN, 0 in HSE06, and in dielectric-dependent PBE0 0 at rest and 2 in the snapshot. So those four gaps may not all end on the same level. With no empty level passed over in each, and the same filled ones, the gaps would be 3.16, 4.17, 5.23 and 4.48 eV. Our DFT code is version 0.2.0, and VASP is version 6.6.1, in our patched build r10. PET-MAD gives forces in two ways, as the gradient of its energy and by a quicker direct prediction, which needn't agree with it. This cell was quenched with the gradient, and the glasses in the method's own check against measurements with the direct forces. The optical permittivity is from r²SCAN in VASP.", "check_against_measurements": {"summary": "Barriers for holes were compared with 18 photoemission values from three groups, mostly of simple oxides on GaN. A change of insulator within one group's values was 0.63 eV off, against 1.03 eV for predicting no change, but among the metal oxides alone it was hardly better than predicting no change. Barriers for electrons failed the same check (1.6 eV off, no better than no change), and oxynitrides, the interface's own dipole and the other properties are unchecked.", "properties": {"barrier for holes": {"bar": "missed, with an error in a change of 0.63 eV, where 0.5 was allowed and predicting no change gives 1.03", "least_change_taken_as_resolved": "0.65 eV"}}, "failed": {"barrier for electrons": "an error in a change of 1.63 eV, against a bar of 0.50 and 1.60 for predicting no change"}}, "known_limit": "Against 12 measured cases on GaN and SiC, ten of this method's conduction edges were within about 0.8 eV, as often high as low. MgO's was about 3 eV too low, and that of an oxide of Al and Ti 1.5 eV too high. So a change in the barrier for electrons between insulators was no better than predicting none.", "caveats": ["By our own rule, a cell is partly crystallised if its cations' strongest Bragg peak is over half a perfect crystal's. Glassy ones have 0.15 to 0.4 of it, and some lie between.", "The hybrid's gaps of these glasses can miss those of real films by about 2 eV either way. Silica's is 9.9 eV against a measured 8.9 (Afanas'ev and Stesmans, 2000), and MgO's barriers on GaN are 2.3 eV for holes and 0.1 for electrons, against a measured 1.2 and 2.8 (Supardan and colleagues, 2019)."], "quench_ps": 13.8, "partly_crystallised": false, "density_g_cm3": 4.548, "optical_permittivity_zz": 3.469, "gap_ev": {"r2scan": 3.161, "hse06": 4.165, "dielectric_dependent_pbe0": 5.23, "dielectric_dependent_pbe0_with_vibrations": null}, "cations": {"Nb": {"anions_around": 5.375, "median_bond_angstrom": 1.951}, "Sr": {"anions_around": 5.875, "median_bond_angstrom": 2.531}}, "largest_force_left_ev_angstrom": 0.039, "structure_from_learned_potential": {"lattice_angstrom": [[11.836, 0.0, 0.0], [0.0, 11.836, 0.0], [0.0, 0.0, 11.836]], "sites_fractional": [["Sr", 0.7371, 0.3611, 0.278], ["Sr", 0.1375, 0.4983, 0.7029], ["O", 0.3594, 0.3959, 0.708], ["O", 0.7546, 0.576, 0.8905], ["Sr", 0.8573, 0.4916, 0.0388], ["O", 0.9935, 0.5599, 0.8432], ["Sr", 0.6414, 0.3724, 0.847], ["O", 0.9783, 0.7125, 0.063], ["Nb", 0.9595, 0.9153, 0.3897], ["Sr", 0.438, 0.1777, 0.7369], ["O", 0.8271, 0.9734, 0.4532], ["O", 0.9006, 0.1319, 0.175], ["Sr", 0.2189, 0.645, 0.3781], ["Sr", 0.735, 0.018, 0.2595], ["O", 0.1411, 0.9947, 0.1132], ["O", 0.9235, 0.1709, 0.6144], ["O", 0.1364, 0.6477, 0.5742], ["Nb", 0.8513, 0.5108, 0.768], ["O", 0.3505, 0.512, 0.4554], ["O", 0.0752, 0.2876, 0.4343], ["Sr", 0.4683, 0.1273, 0.3817], ["O", 0.3961, 0.025, 0.2125], ["O", 0.6672, 0.9928, 0.0689], ["O", 0.8363, 0.3366, 0.467], ["O", 0.0698, 0.0218, 0.4037], ["O", 0.6582, 0.1839, 0.3386], ["O", 0.5778, 0.0217, 0.5496], ["O", 0.9789, 0.935, 0.9928], ["Sr", 0.7291, 0.1561, 0.5289], ["O", 0.8549, 0.3718, 0.8542], ["Nb", 0.9716, 0.3085, 0.5519], ["Sr", 0.5747, 0.5809, 0.0261], ["Sr", 0.6745, 0.8465, 0.5144], ["Sr", 0.6042, 0.9731, 0.8649], ["Sr", 0.6646, 0.7088, 0.7748], ["Nb", 0.1465, 0.8012, 0.5905], ["O", 0.4944, 0.5376, 0.8173], ["O", 0.2058, 0.43, 0.8877], ["O", 0.9246, 0.8869, 0.2377], ["Sr", 0.938, 0.6618, 0.2647], ["O", 0.7074, 0.4737, 0.6808], ["Sr", 0.5033, 0.8701, 0.1375], ["Sr", 0.2741, 0.3252, 0.4981], ["O", 0.918, 0.4625, 0.2285], ["O", 0.9197, 0.1489, 0.9455], ["O", 0.7879, 0.8718, 0.8281], ["O", 0.684, 0.3835, 0.0677], ["O", 0.636, 0.1711, 0.8235], ["O", 0.7394, 0.6567, 0.1578], ["Sr", 0.406, 0.4711, 0.2688], ["Nb", 0.0049, 0.0965, 0.0671], ["O", 0.6147, 0.8337, 0.3104], ["O", 0.1102, 0.2187, 0.0693], ["O", 0.7779, 0.7019, 0.3912], ["O", 0.3635, 0.5578, 0.9855], ["O", 0.8436, 0.6569, 0.6845], ["O", 0.3356, 0.1336, 0.556], ["Sr", 0.2319, 0.957, 0.2991], ["O", 0.4255, 0.3069, 0.9315], ["Nb", 0.3665, 0.4366, 0.8679], ["Sr", 0.2221, 0.9635, 0.8707], ["O", 0.1509, 0.7812, 0.2186], ["Nb", 0.0846, 0.8329, 0.0843], ["Sr", 0.3277, 0.1892, 0.1153], ["Sr", 0.7299, 0.1864, 0.0139], ["O", 0.2512, 0.8523, 0.4825], ["Sr", 0.79, 0.831, 0.0319], ["O", 0.0311, 0.8936, 0.6522], ["O", 0.6255, 0.5314, 0.3686], ["O", 0.241, 0.8098, 0.7188], ["Sr", 0.171, 0.5722, 0.0374], ["O", 0.4079, 0.9883, 0.8082], ["Sr", 0.4915, 0.5419, 0.5975], ["O", 0.1892, 0.7847, 0.9767], ["Sr", 0.0799, 0.3473, 0.2443], ["O", 0.1092, 0.0966, 0.7971], ["O", 0.025, 0.78, 0.4361], ["O", 0.3463, 0.2769, 0.2909], ["O", 0.5573, 0.7772, 0.9517], ["Sr", 0.7978, 0.5387, 0.5095], ["Sr", 0.0566, 0.2804, 0.8548], ["Sr", 0.3917, 0.7291, 0.85], ["Sr", 0.911, 0.0343, 0.7759], ["O", 0.1133, 0.3072, 0.6491], ["Nb", 0.649, 0.6729, 0.288], ["O", 0.1982, 0.5124, 0.2264], ["O", 0.9461, 0.4525, 0.6315], ["O", 0.5246, 0.7461, 0.6334], ["Sr", 0.1361, 0.0984, 0.5955], ["Sr", 0.411, 0.9211, 0.609], ["O", 0.5057, 0.657, 0.2073], ["Sr", 0.962, 0.7599, 0.8112]]}, "structure_after_r2scan": {"lattice_angstrom": [[11.677, 0.271, 0.251], [0.271, 12.189, -0.078], [0.251, -0.078, 11.246]], "sites_fractional": [["Sr", 0.7093, 0.3631, 0.3015], ["Sr", 0.1567, 0.4926, 0.6605], ["O", 0.3758, 0.3878, 0.6826], ["O", 0.7946, 0.6249, 0.9037], ["Sr", 0.8258, 0.5151, 0.0755], ["O", 0.025, 0.5871, 0.8052], ["Sr", 0.683, 0.3445, 0.8702], ["O", 0.9683, 0.7104, 0.0776], ["Nb", 0.9892, 0.8977, 0.4387], ["Sr", 0.4612, 0.1775, 0.7191], ["O", 0.8415, 0.9562, 0.4807], ["O", 0.9074, 0.1038, 0.1821], ["Sr", 0.263, 0.6645, 0.3239], ["Sr", 0.7673, 0.9722, 0.2704], ["O", 0.1338, 0.987, 0.0824], ["O", 0.9264, 0.1672, 0.627], ["O", 0.2423, 0.6737, 0.6412], ["Nb", 0.8733, 0.5335, 0.7782], ["O", 0.3108, 0.496, 0.4352], ["O", 0.066, 0.2827, 0.4209], ["Sr", 0.4656, 0.1322, 0.3375], ["O", 0.3887, 0.0263, 0.1875], ["O", 0.6658, 0.9678, 0.086], ["O", 0.8201, 0.3216, 0.4873], ["O", 0.0846, 0.0105, 0.4326], ["O", 0.6686, 0.1616, 0.3183], ["O", 0.5998, 0.0226, 0.6207], ["O", 0.9442, 0.9321, 0.0005], ["Sr", 0.7403, 0.1378, 0.5242], ["O", 0.8864, 0.4137, 0.8884], ["Nb", 0.9691, 0.2996, 0.5549], ["Sr", 0.5388, 0.5933, 0.0439], ["Sr", 0.716, 0.834, 0.5828], ["Sr", 0.586, 0.9742, 0.8558], ["Sr", 0.6414, 0.6703, 0.7765], ["Nb", 0.1939, 0.8049, 0.5752], ["O", 0.4678, 0.5552, 0.8037], ["O", 0.2104, 0.4271, 0.8616], ["O", 0.9657, 0.8712, 0.2773], ["Sr", 0.97, 0.652, 0.2862], ["O", 0.7274, 0.4815, 0.7185], ["Sr", 0.4998, 0.8664, 0.1426], ["Sr", 0.27, 0.3035, 0.4787], ["O", 0.8826, 0.4707, 0.272], ["O", 0.8902, 0.1788, 0.9616], ["O", 0.7697, 0.87, 0.7965], ["O", 0.6654, 0.3978, 0.088], ["O", 0.6723, 0.1521, 0.8506], ["O", 0.6963, 0.6765, 0.1638], ["Sr", 0.3571, 0.4506, 0.2209], ["Nb", 0.0012, 0.0984, 0.0471], ["O", 0.5843, 0.8378, 0.3537], ["O", 0.1052, 0.2151, 0.0656], ["O", 0.7723, 0.7047, 0.397], ["O", 0.3545, 0.519, 0.0087], ["O", 0.8404, 0.6617, 0.6655], ["O", 0.3511, 0.122, 0.5314], ["Sr", 0.2184, 0.967, 0.271], ["O", 0.4529, 0.312, 0.9085], ["Nb", 0.374, 0.4334, 0.8523], ["Sr", 0.2293, 0.9711, 0.8833], ["O", 0.1761, 0.7871, 0.1795], ["Nb", 0.0658, 0.8326, 0.0706], ["Sr", 0.3328, 0.1767, 0.0585], ["Sr", 0.7091, 0.1602, 0.0737], ["O", 0.2872, 0.8343, 0.4414], ["Sr", 0.7752, 0.8088, 0.0075], ["O", 0.0462, 0.8835, 0.6234], ["O", 0.6114, 0.5474, 0.404], ["O", 0.2709, 0.8974, 0.679], ["Sr", 0.1506, 0.5798, 0.9996], ["O", 0.3937, 0.0677, 0.8755], ["Sr", 0.4532, 0.5508, 0.5666], ["O", 0.1507, 0.7864, 0.931], ["Sr", 0.0541, 0.3535, 0.2313], ["O", 0.0741, 0.0852, 0.8466], ["O", 0.0763, 0.7508, 0.4491], ["O", 0.3424, 0.2695, 0.2598], ["O", 0.5263, 0.7744, 0.943], ["Sr", 0.7979, 0.5302, 0.507], ["Sr", 0.0546, 0.2875, 0.8593], ["Sr", 0.3737, 0.7401, 0.8037], ["Sr", 0.8621, 0.0545, 0.7976], ["O", 0.1173, 0.2884, 0.6468], ["Nb", 0.6286, 0.6858, 0.319], ["O", 0.1485, 0.5254, 0.2064], ["O", 0.9562, 0.4479, 0.625], ["O", 0.5166, 0.7532, 0.6366], ["Sr", 0.1437, 0.0849, 0.6259], ["Sr", 0.4487, 0.9223, 0.5386], ["O", 0.4726, 0.6623, 0.2425], ["Sr", 0.9615, 0.7769, 0.7851]]}, "notes_on_the_results": {"why_null": "Values of dielectric_dependent_pbe0_with_vibrations that aren't known to be sound are left out."}, "run_times": ["r²SCAN and HSE06 on the channel's crystal in our DFT code (8 atoms): 8 s on 16 vCPUs (Intel Xeon).", "melt and quench of the insulator on the channel with PET-MAD, 10 runs (272 atoms): 1,213 to 1,842 s each on 16 vCPUs (AMD EPYC).", "r²SCAN relaxation of the stack in our DFT code, 10 runs (368 atoms): 256 to 598 s each on 16 vCPUs (AMD EPYC, Intel Xeon).", "melt, quench and vibrations of the glass with PET-MAD, on its energy's gradient, 6 runs (92 atoms): 2,412 to 2,816 s each on 4 vCPUs (AMD EPYC).", "r²SCAN relaxation of the glass in our DFT code, 6 runs (92 atoms): 139 to 816 s each on 16 vCPUs (AMD EPYC, Intel Xeon).", "levels of the glass in our DFT code, once with HSE06 and twice with dielectric-dependent PBE0, 6 runs (92 atoms): 208 to 724 s each on 16 vCPUs (AMD EPYC, Intel Xeon)."]}